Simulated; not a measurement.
{"formula": "Mg2FeNbO6", "space_group": "R3", "property": "Bader charges", "method": {"name": "r²SCAN+U (U = 2.5 eV on Fe), with Bader's analysis of the density", "program": "our DFT code", "known_error": "In our tests on over 100 crystals, our DFT code's and VASP's mean charges of an element differed by 0.01 e in the median, and by about 0.3 e at most, in perchlorates, where our DFT code's match a calculation with all the electrons."}, "notes": ["Sites are numbered by element in the order of the structure's list, and are given only where an element's atoms differ by 0.05 e or more.", "A Bader charge is not an oxidation state: in a salt it's usually smaller, and in an alloy it also counts how the atoms share the space.", "Our own script averages the atoms' charges, and gives any maximum of the density on a bond between two like atoms of a non-metal or metalloid to those atoms.", "The remaining notes are on the crystal's structure and ground state.", "In our tests on oxides, the gap in r²SCAN with a U missed measured ones by 0.5 eV on average, and was about as often too wide as too narrow.", "r²SCAN+U can choose the wrong magnetic order, or give one to a crystal that really has none."], "values": {"mean_charges_e": {"Mg": 1.76, "Fe": 1.93, "Nb": 2.85, "O": -1.38}, "charges_of_unlike_sites_e": {"O1": -1.36, "O2": -1.41}, "mean_basin_volumes_Å3": {"Mg": 4.7, "Fe": 7.9, "Nb": 9.0, "O": 13.3}}, "structure": {"cell": {"a": 5.14, "c": 13.893}, "sites": [["Mg", "3a", 0, 0, 0], ["Mg", "3a", 0, 0, 0.4965], ["Fe", "3a", 0, 0, 0.7126], ["Nb", "3a", 0, 0, 0.2086], ["O", "9b", 0.0366, 0.3481, 0.2705], ["O", "9b", 0.0411, 0.6827, 0.7724]], "relaxed_in": "r²SCAN+U (U = 2.5 eV on Fe)", "starting_structure": "a calculated one from the Alexandria database"}, "ground_state": {"method": "r²SCAN+U", "program": "our DFT code", "energy_above_hull_meV_per_atom": 33, "magnetic_order": "antiferromagnetic"}, "run_times": {"this_property": ["Our DFT code, r²SCAN+U single point with Bader charges (20 atoms, 256 k-points, spin-polarised): 30 s on 16 vCPUs (AMD EPYC)."]}}